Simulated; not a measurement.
{"subject": "A step of wet etching: the Si–N bond of Si(NHSiH₃)F₂–NHSiH₃, attacked in water by water, helped by H₃PO₄, with 3 further water molecules", "context": "The cluster is a free molecule that stands for one site of silicon nitride, with no lattice to hold it. The etchant is met in hot phosphoric acid. Clusters and etchants are crossed systematically, so this needn't be a workable etch, and one step's rate isn't a film's etch rate.", "cluster_smiles": "F[Si:1](F)(N[SiH3])[NH:2][SiH3]", "etchant_smiles": "[OH2:3].OP(O)(O)=O", "numbered_atoms": "1 is the centre, 2 leaves it, and 3 or an atom like it attacks. Protons on N, O, S and halogens are free to move, so the names are of the starting forms.", "total_charge": 0, "method": {"search": "A learned potential (OrbMol-v2), with a correction for the solvent that we fitted to DFT, searched at random for the complexes, intermediates and saddles, with protons passing directly or by way of the other molecules. It kept only paths on which the named etchant breaks the named bond, though a water may bind the centre too, and which leave the cluster's other bonds whole. So an attack by another of the molecules, on another bond or on a capping group may be faster. Most of that search ran on a quicker network that we taught to copy the potential, which then refined the lowest. All structures are closed shells, so no path by way of radicals, or of the solid's own electrons and holes, was searched.", "structures_and_vibrations": "B3LYP-D4 in PySCF, in a C-PCM continuum of water with SMD's radii (but at least 2 Å for metals), then converged the lowest candidates, followed each saddle downhill to both its ends by relaxations in short steps, and gave the vibrations, by differences of its forces. Its basis is def2-SVP on H to F, and def2-TZVP on heavier atoms without the main groups' f functions, with diffuse functions on N, chalcogens and halogens. Every structure, vibration and energy here is from DFT or beyond. ", "energies": "Final energies are single points by PySCF, in the def2-TZVPD basis with density fitting, in SMD's continuum of water at 25 °C, with SMD18's radii for Br and I and at least 2 Å for each metal. Elements past Kr have def2's scalar-relativistic core potentials, and there is no other relativity, no spin–orbit coupling and no counterpoise correction. The second continuum is C-PCM, with 1.2 times the van der Waals radii (1.32 Å for H, and at least 2.4 Å for metals) and no surface tensions. The values in a vacuum are on the same structures. There most ions with two or more negative charges don't bind their last electrons, which only the basis holds in. CCSD(T) is a composite estimate of its basis limit in a vacuum, with ωB97M-V's solvation energy added: Hartree–Fock in quadruple zeta, MP2's correlation extrapolated from triple and quadruple zeta (both by PySCF), and Psi4's DLPNO-CCSD(T) less its local MP2 in triple zeta, with its normal cut-offs, but for a tight one on pairs and looser ones on triples. The bases are jun-cc-pV(n+d)Z for H, B to F and Al to Cl, cc-pwCVnZ for the d block, and aug-cc-pwCVnZ less its highest diffuse shell for the heavier p block, with core potentials from Cu on. The d block's outer cores and the heavier p block's d shells are correlated, and other cores are frozen. On 14 small reactions of ours, the local approximation was 0.014 eV (0.6% of their mean size) from canonical CCSD(T) on average, and at most 0.04 eV (3%), and bound every complex a little too weakly.", "charges_and_bond_orders": "Charges, Wiberg's bond orders (both in intrinsic atomic orbitals) and frontier levels are ωB97M-V's in SMD. Atoms are numbered by their lines in that point's own structure, and angles are in degrees.", "free_energies": "A free energy adds to each method's energy the zero-point and thermal terms of a rigid rotor and harmonic oscillator, with Grimme's free-rotor entropy for soft modes, at 1 mol/L. Each state is the lowest arrangement that was found for it, with no symmetry number or entropy of conformers, so values are for one bond. Changes of conformer and of hydrogen bonds, the moves of protons away from an intermediate's centre or within the reactants' and products' complexes, and a metal's uptake of water are all taken to be fast.", "barriers_and_rates": "The barrier is the largest rise in free energy along the path, from the separate reactants, their complex, or any intermediate that is reached before that rise's top. B3LYP-D4, with estimated thermal terms, judges which minima off the path are so reached. But where such a minimum seemed deep enough to raise the barrier, and its way in lay within about 30 kJ/mol of that top, ωB97M-V at 25 °C settles it for all methods. Every method's barrier is along the path that is lowest by ωB97M-V, which needn't be its own lowest. Rates are Eyring's, with no tunnelling or recrossing. The continuum is that of pure water at 25 °C at every temperature, which is a rough stand-in for a hot or concentrated bath, and its own entropy is counted in the energy. Bringing molecules together costs a gas's entropy here, so a barrier from the separate reactants probably grows too fast with temperature, by roughly 15 kJ/mol in 100 K, and these rates give no reliable activation energy."}, "known_errors": "These calculations missed their check against measurements, in every method. On 31 measured rates of molecules in water, ωB97M-V's barriers are 13 kJ/mol (17%) off on average, which is over a hundredfold in rate. It orders 49 of 53 clearly different pairs of molecules' rates rightly, but its differences are about as far off as the measured ones are large. Against 19 etch rates of Si, Ge and their compounds, each taken as one site's barrier, it's 27 kJ/mol (30%) off, and orders only 16 of 21 clear pairs rightly, so it doesn't predict selectivities. Its 22 activation energies are 30 kJ/mol (51%) too low on average. No molecule tested an oxidation, fluoride's attack on Si, or any bond of Si or Ge but Si–O, and nothing tested HfO₂, ZrO₂, a low-k film or any III–V compound but AlN. For Si–N bonds, ωB97M-V's barriers are 38 kJ/mol (40%) too low on average against six etch rates of silicon nitride, and they wrongly make it faster than silica in dilute HF. Water's own path also runs in such a bath, so a barrier above water's doesn't mean that this etchant slows the step. In our own tests, three new searches in place of the one, with an earlier and less thorough way of following them up, moved 102 barriers by 4 kJ/mol (6%) on average, 13 of them by over 10, and by at most 26. Converging and vibrating the structures again in a triple-zeta basis on every atom moved 21 smaller cases' barriers by 1.2 kJ/mol (1.4%) on average, and by at most 4. The forces leave out the grid's response. Adding it, on a finer grid, moved 34 structures' free energies by 0.3 kJ/mol on average (0.4% of a typical barrier), and by at most 3.", "separate_reactants": {"about": "The zero of every level is the cluster alone at 1 mol/L, and the etchant together with its waters at 1 mol/L, each in the continuum.", "cluster": {"centre": "Si2", "centre's_charge": 1.96, "centre's_neighbours": [{"atoms": "Si2–N6", "group": "NH(Si), which leaves", "length_ang": 1.686, "bond_order": 0.83, "charge": -1.21, "hydrogen_bonds_accepted": 0}, {"atoms": "Si2–F1", "group": "F", "length_ang": 1.614, "bond_order": 0.62, "charge": -0.58, "hydrogen_bonds_accepted": 0, "angle_from_the_leaving_atom": 106}, {"atoms": "Si2–F3", "group": "F", "length_ang": 1.614, "bond_order": 0.62, "charge": -0.58, "hydrogen_bonds_accepted": 0, "angle_from_the_leaving_atom": 114}, {"atoms": "Si2–N4", "group": "NH(Si)", "length_ang": 1.686, "bond_order": 0.83, "charge": -1.21, "hydrogen_bonds_accepted": 0, "angle_from_the_leaving_atom": 114}], "highest_filled_eV": -10.273, "lowest_empty_eV": 0.793}, "etchant_with_its_waters": {"molecules": "H₃PO₄ + 4 H₂O", "highest_filled_eV": -11.133}}, "mechanism": "associative: the centre takes a new group, and the bond breaks afterwards", "lowest_path_found": [{"point": "the reactants' complex", "molecules": "Si₃H₈N₂F₂ + H₃PO₄ + 4 H₂O", "free_energy_at_25_C_kJ_per_mol": {"ωB97M-V": 29.1, "PBE0-D3(BJ)": 21.8, "r²SCAN-D4": 22.1, "LC-ωPBE-D3(BJ)": 25.8, "ωB97M-V in C-PCM": 30.9}, "energy_without_thermal_terms_by_ωB97M-V_kJ_per_mol": -29.7, "centre": "Si2", "centre's_charge": 1.95, "centre's_neighbours": [{"atoms": "Si2–N6", "group": "NH(Si), which leaves", "length_ang": 1.697, "bond_order": 0.82, "charge": -1.19, "hydrogen_bonds_accepted": 1}, {"atoms": "Si2–F1", "group": "F", "length_ang": 1.611, "bond_order": 0.63, "charge": -0.58, "hydrogen_bonds_accepted": 0, "angle_from_the_leaving_atom": 107}, {"atoms": "Si2–F3", "group": "F", "length_ang": 1.611, "bond_order": 0.63, "charge": -0.57, "hydrogen_bonds_accepted": 0, "angle_from_the_leaving_atom": 114}, {"atoms": "Si2–N4", "group": "NH(Si)", "length_ang": 1.687, "bond_order": 0.82, "charge": -1.21, "hydrogen_bonds_accepted": 1, "angle_from_the_leaving_atom": 113}]}, {"point": "saddle 1", "what": "Between the two ends of its descents, Si2–O13 forms.", "unstable_mode_per_cm": "87i", "that_mode_mostly_changes": ["Si2–O13"], "free_energy_at_25_C_kJ_per_mol": {"ωB97M-V": 33.6, "PBE0-D3(BJ)": 35.3, "r²SCAN-D4": 29.6, "LC-ωPBE-D3(BJ)": 34.1, "ωB97M-V in C-PCM": 37.2}, "energy_without_thermal_terms_by_ωB97M-V_kJ_per_mol": -35.1, "centre": "Si2", "centre's_charge": 1.91, "centre's_neighbours": [{"atoms": "Si2–N6", "group": "NH(Si), which leaves", "length_ang": 1.712, "bond_order": 0.79, "charge": -1.18, "hydrogen_bonds_accepted": 1}, {"atoms": "Si2–F1", "group": "F", "length_ang": 1.615, "bond_order": 0.62, "charge": -0.58, "hydrogen_bonds_accepted": 0, "angle_from_the_leaving_atom": 114}, {"atoms": "Si2–F3", "group": "F", "length_ang": 1.639, "bond_order": 0.58, "charge": -0.6, "hydrogen_bonds_accepted": 0, "angle_from_the_leaving_atom": 101}, {"atoms": "Si2–N4", "group": "NH(Si)", "length_ang": 1.709, "bond_order": 0.79, "charge": -1.18, "hydrogen_bonds_accepted": 1, "angle_from_the_leaving_atom": 124}, {"atoms": "Si2–O13", "group": "O(P)", "length_ang": 2.398, "bond_order": 0.16, "charge": -0.99, "hydrogen_bonds_accepted": 1, "angle_from_the_leaving_atom": 79}]}, {"point": "intermediate 1", "what": "an adduct", "molecules": "Si₃H₁₁PN₂O₄F₂ + 4 H₂O", "free_energy_at_25_C_kJ_per_mol": {"ωB97M-V": 23.7, "PBE0-D3(BJ)": 20.9, "r²SCAN-D4": 16.4, "LC-ωPBE-D3(BJ)": 19.2, "ωB97M-V in C-PCM": 26.2}, "energy_without_thermal_terms_by_ωB97M-V_kJ_per_mol": -45.5, "centre": "Si2", "centre's_charge": 1.87, "centre's_neighbours": [{"atoms": "Si2–N6", "group": "NH(Si), which leaves", "length_ang": 1.739, "bond_order": 0.74, "charge": -1.17, "hydrogen_bonds_accepted": 1}, {"atoms": "Si2–F1", "group": "F", "length_ang": 1.642, "bond_order": 0.59, "charge": -0.6, "hydrogen_bonds_accepted": 0, "angle_from_the_leaving_atom": 117}, {"atoms": "Si2–F3", "group": "F", "length_ang": 1.703, "bond_order": 0.5, "charge": -0.63, "hydrogen_bonds_accepted": 0, "angle_from_the_leaving_atom": 92}, {"atoms": "Si2–N4", "group": "NH(Si)", "length_ang": 1.737, "bond_order": 0.74, "charge": -1.17, "hydrogen_bonds_accepted": 1, "angle_from_the_leaving_atom": 125}, {"atoms": "Si2–O13", "group": "O(P)", "length_ang": 1.861, "bond_order": 0.42, "charge": -0.96, "hydrogen_bonds_accepted": 0, "angle_from_the_leaving_atom": 90}]}, {"point": "saddle 2", "what": "Between the two ends of its descents, H29 moves from O15 to O14 and H30 moves from O14 to N4.", "unstable_mode_per_cm": "592i", "that_mode_mostly_changes": ["N4–H30", "O14–H30"], "free_energy_at_25_C_kJ_per_mol": {"ωB97M-V": 32.2, "PBE0-D3(BJ)": 24.4, "r²SCAN-D4": 19.4, "LC-ωPBE-D3(BJ)": 23.6, "ωB97M-V in C-PCM": 41.9}, "energy_without_thermal_terms_by_ωB97M-V_kJ_per_mol": -33.6, "centre": "Si2", "centre's_charge": 1.88, "centre's_neighbours": [{"atoms": "Si2–N6", "group": "NH(Si), which leaves", "length_ang": 1.732, "bond_order": 0.76, "charge": -1.17, "hydrogen_bonds_accepted": 1}, {"atoms": "Si2–F1", "group": "F", "length_ang": 1.641, "bond_order": 0.6, "charge": -0.59, "hydrogen_bonds_accepted": 0, "angle_from_the_leaving_atom": 121}, {"atoms": "Si2–F3", "group": "F", "length_ang": 1.708, "bond_order": 0.49, "charge": -0.63, "hydrogen_bonds_accepted": 0, "angle_from_the_leaving_atom": 91}, {"atoms": "Si2–N4", "group": "NH(Si)", "length_ang": 1.785, "bond_order": 0.64, "charge": -1.1, "hydrogen_bonds_accepted": 1, "angle_from_the_leaving_atom": 123}, {"atoms": "Si2–O13", "group": "O(P)", "length_ang": 1.8, "bond_order": 0.47, "charge": -0.98, "hydrogen_bonds_accepted": 0, "angle_from_the_leaving_atom": 91}], "other_changing_bonds": [{"atoms": "N4–H30", "length_ang": 1.396, "bond_order": 0.33}, {"atoms": "O14–H29", "length_ang": 1.041, "bond_order": 0.62}, {"atoms": "O14–H30", "length_ang": 1.144, "bond_order": 0.5}, {"atoms": "O15–H29", "length_ang": 1.493, "bond_order": 0.21}]}, {"point": "intermediate 2", "what": "an adduct", "molecules": "Si₃H₁₁PN₂O₄F₂ + 4 H₂O", "free_energy_at_25_C_kJ_per_mol": {"ωB97M-V": 0.1, "PBE0-D3(BJ)": 2.9, "r²SCAN-D4": -1.7, "LC-ωPBE-D3(BJ)": -3.8, "ωB97M-V in C-PCM": 7.5}, "energy_without_thermal_terms_by_ωB97M-V_kJ_per_mol": -68.6, "centre": "Si2", "centre's_charge": 1.9, "centre's_neighbours": [{"atoms": "Si2–N6", "group": "NH(Si), which leaves", "length_ang": 1.709, "bond_order": 0.8, "charge": -1.18, "hydrogen_bonds_accepted": 0}, {"atoms": "Si2–F1", "group": "F", "length_ang": 1.688, "bond_order": 0.52, "charge": -0.62, "hydrogen_bonds_accepted": 0, "angle_from_the_leaving_atom": 92}, {"atoms": "Si2–F3", "group": "F", "length_ang": 1.637, "bond_order": 0.6, "charge": -0.59, "hydrogen_bonds_accepted": 0, "angle_from_the_leaving_atom": 121}, {"atoms": "Si2–N4", "group": "NH₂(Si)", "length_ang": 1.965, "bond_order": 0.44, "charge": -0.95, "hydrogen_bonds_accepted": 0, "angle_from_the_leaving_atom": 93}, {"atoms": "Si2–O13", "group": "O(P)", "length_ang": 1.688, "bond_order": 0.6, "charge": -0.97, "hydrogen_bonds_accepted": 0, "angle_from_the_leaving_atom": 123}]}, {"point": "saddle 3", "what": "Between the two ends of its descents, H21 moves from O8 to N6.", "unstable_mode_per_cm": "909i", "that_mode_mostly_changes": ["O8–H21", "N6–H21"], "free_energy_at_25_C_kJ_per_mol": {"ωB97M-V": 39.4, "PBE0-D3(BJ)": 32.4, "r²SCAN-D4": 26.6, "LC-ωPBE-D3(BJ)": 30.4, "ωB97M-V in C-PCM": 53.8}, "energy_without_thermal_terms_by_ωB97M-V_kJ_per_mol": -31.2, "centre": "Si2", "centre's_charge": 1.93, "centre's_neighbours": [{"atoms": "Si2–N6", "group": "NH₂(Si), which leaves", "length_ang": 1.797, "bond_order": 0.63, "charge": -1.05, "hydrogen_bonds_accepted": 0}, {"atoms": "Si2–F1", "group": "F", "length_ang": 1.678, "bond_order": 0.53, "charge": -0.61, "hydrogen_bonds_accepted": 0, "angle_from_the_leaving_atom": 90}, {"atoms": "Si2–F3", "group": "F", "length_ang": 1.626, "bond_order": 0.62, "charge": -0.58, "hydrogen_bonds_accepted": 0, "angle_from_the_leaving_atom": 119}, {"atoms": "Si2–N4", "group": "NH₂(Si)", "length_ang": 1.95, "bond_order": 0.46, "charge": -0.94, "hydrogen_bonds_accepted": 0, "angle_from_the_leaving_atom": 91}, {"atoms": "Si2–O13", "group": "O(P)", "length_ang": 1.65, "bond_order": 0.69, "charge": -0.98, "hydrogen_bonds_accepted": 0, "angle_from_the_leaving_atom": 119}], "other_changing_bonds": [{"atoms": "N6–H21", "length_ang": 1.252, "bond_order": 0.47}, {"atoms": "O8–H21", "length_ang": 1.275, "bond_order": 0.37}]}, {"point": "intermediate 3", "what": "an adduct", "molecules": "Si₃H₁₁PN₂O₄F₂ + 4 H₂O", "free_energy_at_25_C_kJ_per_mol": {"ωB97M-V": 11.6, "PBE0-D3(BJ)": 11.8, "r²SCAN-D4": 7.6, "LC-ωPBE-D3(BJ)": 5.2, "ωB97M-V in C-PCM": 19.1}, "energy_without_thermal_terms_by_ωB97M-V_kJ_per_mol": -69.8, "centre": "Si2", "centre's_charge": 1.94, "centre's_neighbours": [{"atoms": "Si2–N6", "group": "NH₂(Si), which leaves", "length_ang": 1.917, "bond_order": 0.5, "charge": -0.93, "hydrogen_bonds_accepted": 0}, {"atoms": "Si2–F1", "group": "F", "length_ang": 1.628, "bond_order": 0.6, "charge": -0.58, "hydrogen_bonds_accepted": 0, "angle_from_the_leaving_atom": 88}, {"atoms": "Si2–F3", "group": "F", "length_ang": 1.625, "bond_order": 0.61, "charge": -0.58, "hydrogen_bonds_accepted": 0, "angle_from_the_leaving_atom": 88}, {"atoms": "Si2–N4", "group": "NH₂(Si)", "length_ang": 1.902, "bond_order": 0.51, "charge": -0.95, "hydrogen_bonds_accepted": 0, "angle_from_the_leaving_atom": 175}, {"atoms": "Si2–O13", "group": "O(P)", "length_ang": 1.628, "bond_order": 0.7, "charge": -0.99, "hydrogen_bonds_accepted": 0, "angle_from_the_leaving_atom": 95}]}, {"point": "saddle 4", "what": "Between the two ends of its descents, Si2–O14 forms.", "unstable_mode_per_cm": "80i", "that_mode_mostly_changes": ["Si2–O14"], "free_energy_at_25_C_kJ_per_mol": {"ωB97M-V": 29.0, "PBE0-D3(BJ)": 35.5, "r²SCAN-D4": 28.0, "LC-ωPBE-D3(BJ)": 26.9, "ωB97M-V in C-PCM": 40.1}, "energy_without_thermal_terms_by_ωB97M-V_kJ_per_mol": -49.3, "centre": "Si2", "centre's_charge": 1.93, "centre's_neighbours": [{"atoms": "Si2–N6", "group": "NH₂(Si), which leaves", "length_ang": 1.892, "bond_order": 0.52, "charge": -0.94, "hydrogen_bonds_accepted": 0}, {"atoms": "Si2–F1", "group": "F", "length_ang": 1.642, "bond_order": 0.58, "charge": -0.58, "hydrogen_bonds_accepted": 0, "angle_from_the_leaving_atom": 87}, {"atoms": "Si2–F3", "group": "F", "length_ang": 1.62, "bond_order": 0.6, "charge": -0.59, "hydrogen_bonds_accepted": 0, "angle_from_the_leaving_atom": 95}, {"atoms": "Si2–N4", "group": "NH₂(Si)", "length_ang": 1.912, "bond_order": 0.5, "charge": -0.93, "hydrogen_bonds_accepted": 0, "angle_from_the_leaving_atom": 171}, {"atoms": "Si2–O13", "group": "O(P)", "length_ang": 1.646, "bond_order": 0.68, "charge": -0.98, "hydrogen_bonds_accepted": 0, "angle_from_the_leaving_atom": 92}, {"atoms": "Si2–O14", "group": "OH₂", "length_ang": 2.964, "bond_order": 0.06, "charge": -0.83, "hydrogen_bonds_accepted": 0, "angle_from_the_leaving_atom": 97}]}, {"point": "intermediate 4", "what": "an adduct", "molecules": "Si₃H₁₃PN₂O₅F₂ + 3 H₂O", "free_energy_at_25_C_kJ_per_mol": {"ωB97M-V": -21.5, "PBE0-D3(BJ)": -17.2, "r²SCAN-D4": -25.0, "LC-ωPBE-D3(BJ)": -29.2, "ωB97M-V in C-PCM": -8.3}, "energy_without_thermal_terms_by_ωB97M-V_kJ_per_mol": -111.5, "centre": "Si2", "centre's_charge": 1.87, "centre's_neighbours": [{"atoms": "Si2–N6", "group": "NH₂(Si), which leaves", "length_ang": 1.921, "bond_order": 0.49, "charge": -0.93, "hydrogen_bonds_accepted": 0}, {"atoms": "Si2–F1", "group": "F", "length_ang": 1.686, "bond_order": 0.51, "charge": -0.62, "hydrogen_bonds_accepted": 0, "angle_from_the_leaving_atom": 89}, {"atoms": "Si2–F3", "group": "F", "length_ang": 1.673, "bond_order": 0.53, "charge": -0.63, "hydrogen_bonds_accepted": 0, "angle_from_the_leaving_atom": 90}, {"atoms": "Si2–N4", "group": "NH₂(Si)", "length_ang": 1.939, "bond_order": 0.48, "charge": -0.92, "hydrogen_bonds_accepted": 0, "angle_from_the_leaving_atom": 179}, {"atoms": "Si2–O13", "group": "O(P)", "length_ang": 1.734, "bond_order": 0.56, "charge": -1.0, "hydrogen_bonds_accepted": 0, "angle_from_the_leaving_atom": 91}, {"atoms": "Si2–O15", "group": "OH₂", "length_ang": 1.838, "bond_order": 0.44, "charge": -0.71, "hydrogen_bonds_accepted": 0, "angle_from_the_leaving_atom": 89}]}, {"point": "saddle 5", "what": "Between the two ends of its descents, H30 moves from O14 to O9.", "unstable_mode_per_cm": "858i", "that_mode_mostly_changes": ["O14–H30", "O9–H30"], "free_energy_at_25_C_kJ_per_mol": {"ωB97M-V": -30.5, "PBE0-D3(BJ)": -25.2, "r²SCAN-D4": -35.3, "LC-ωPBE-D3(BJ)": -39.5, "ωB97M-V in C-PCM": -22.0}, "energy_without_thermal_terms_by_ωB97M-V_kJ_per_mol": -103.1, "note": "By ωB97M-V, with the thermal terms, it lies under a neighbouring minimum, and so is no barrier from that side.", "centre": "Si2", "centre's_charge": 1.87, "centre's_neighbours": [{"atoms": "Si2–N6", "group": "NH₂(Si), which leaves", "length_ang": 1.945, "bond_order": 0.46, "charge": -0.92, "hydrogen_bonds_accepted": 0}, {"atoms": "Si2–F1", "group": "F", "length_ang": 1.691, "bond_order": 0.51, "charge": -0.62, "hydrogen_bonds_accepted": 0, "angle_from_the_leaving_atom": 90}, {"atoms": "Si2–F3", "group": "F", "length_ang": 1.683, "bond_order": 0.52, "charge": -0.63, "hydrogen_bonds_accepted": 0, "angle_from_the_leaving_atom": 88}, {"atoms": "Si2–N4", "group": "NH₂(Si)", "length_ang": 1.94, "bond_order": 0.46, "charge": -0.92, "hydrogen_bonds_accepted": 0, "angle_from_the_leaving_atom": 176}, {"atoms": "Si2–O13", "group": "O(P)", "length_ang": 1.76, "bond_order": 0.53, "charge": -0.99, "hydrogen_bonds_accepted": 0, "angle_from_the_leaving_atom": 91}, {"atoms": "Si2–O14", "group": "OH", "length_ang": 1.768, "bond_order": 0.53, "charge": -0.81, "hydrogen_bonds_accepted": 1, "angle_from_the_leaving_atom": 93}], "other_changing_bonds": [{"atoms": "O9–H30", "length_ang": 1.203, "bond_order": 0.42}, {"atoms": "O14–H30", "length_ang": 1.219, "bond_order": 0.4}], "other_imaginary_modes_counted_as_real_per_cm": ["14i"]}, {"point": "intermediate 5", "what": "an adduct", "molecules": "Si₃H₁₃PN₂O₅F₂ + 3 H₂O", "free_energy_at_25_C_kJ_per_mol": {"ωB97M-V": -34.7, "PBE0-D3(BJ)": -28.8, "r²SCAN-D4": -36.2, "LC-ωPBE-D3(BJ)": -40.3, "ωB97M-V in C-PCM": -33.0}, "energy_without_thermal_terms_by_ωB97M-V_kJ_per_mol": -126.5, "centre": "Si2", "centre's_charge": 1.86, "centre's_neighbours": [{"atoms": "Si2–N6", "group": "NH₂(Si), which leaves", "length_ang": 1.961, "bond_order": 0.45, "charge": -0.93, "hydrogen_bonds_accepted": 0}, {"atoms": "Si2–F1", "group": "F", "length_ang": 1.693, "bond_order": 0.51, "charge": -0.64, "hydrogen_bonds_accepted": 0, "angle_from_the_leaving_atom": 89}, {"atoms": "Si2–F3", "group": "F", "length_ang": 1.709, "bond_order": 0.49, "charge": -0.59, "hydrogen_bonds_accepted": 1, "angle_from_the_leaving_atom": 175}, {"atoms": "Si2–N4", "group": "NH₂(Si)", "length_ang": 1.963, "bond_order": 0.46, "charge": -0.93, "hydrogen_bonds_accepted": 0, "angle_from_the_leaving_atom": 87}, {"atoms": "Si2–O13", "group": "O(P)", "length_ang": 1.738, "bond_order": 0.52, "charge": -0.98, "hydrogen_bonds_accepted": 0, "angle_from_the_leaving_atom": 87}, {"atoms": "Si2–O14", "group": "OH", "length_ang": 1.728, "bond_order": 0.59, "charge": -0.86, "hydrogen_bonds_accepted": 1, "angle_from_the_leaving_atom": 91}]}, {"point": "saddle 6", "what": "Between the two ends of its descents, Si2–O13 breaks, H29 moves from O16 to O13, H31 moves from O9 to O8 and H35 moves from O8 to O16.", "unstable_mode_per_cm": "46i", "that_mode_mostly_changes": ["Si2–O13"], "free_energy_at_25_C_kJ_per_mol": {"ωB97M-V": 29.4, "PBE0-D3(BJ)": 35.6, "r²SCAN-D4": 24.2, "LC-ωPBE-D3(BJ)": 29.4, "ωB97M-V in C-PCM": 41.6}, "energy_without_thermal_terms_by_ωB97M-V_kJ_per_mol": -60.5, "centre": "Si2", "centre's_charge": 1.92, "centre's_neighbours": [{"atoms": "Si2–N6", "group": "NH₂(Si), which leaves", "length_ang": 1.911, "bond_order": 0.5, "charge": -0.93, "hydrogen_bonds_accepted": 0}, {"atoms": "Si2–F1", "group": "F", "length_ang": 1.644, "bond_order": 0.57, "charge": -0.58, "hydrogen_bonds_accepted": 0, "angle_from_the_leaving_atom": 87}, {"atoms": "Si2–F3", "group": "F", "length_ang": 1.62, "bond_order": 0.6, "charge": -0.59, "hydrogen_bonds_accepted": 0, "angle_from_the_leaving_atom": 96}, {"atoms": "Si2–N4", "group": "NH₂(Si)", "length_ang": 1.925, "bond_order": 0.49, "charge": -0.92, "hydrogen_bonds_accepted": 0, "angle_from_the_leaving_atom": 168}, {"atoms": "Si2–O13", "group": "OH(P)", "length_ang": 2.886, "bond_order": 0.06, "charge": -0.88, "hydrogen_bonds_accepted": 0, "angle_from_the_leaving_atom": 90}, {"atoms": "Si2–O14", "group": "OH", "length_ang": 1.648, "bond_order": 0.74, "charge": -0.89, "hydrogen_bonds_accepted": 1, "angle_from_the_leaving_atom": 88}]}, {"point": "intermediate 6", "what": "an adduct", "molecules": "Si₃H₁₁N₂OF₂⁺ + H₂PO₄⁻ + 3 H₂O", "free_energy_at_25_C_kJ_per_mol": {"ωB97M-V": 8.6, "PBE0-D3(BJ)": 9.8, "r²SCAN-D4": 1.6, "LC-ωPBE-D3(BJ)": 4.8, "ωB97M-V in C-PCM": 16.6}, "energy_without_thermal_terms_by_ωB97M-V_kJ_per_mol": -71.2, "centre": "Si2", "centre's_charge": 1.93, "centre's_neighbours": [{"atoms": "Si2–N6", "group": "NH₂(Si), which leaves", "length_ang": 1.939, "bond_order": 0.48, "charge": -0.93, "hydrogen_bonds_accepted": 0}, {"atoms": "Si2–F1", "group": "F", "length_ang": 1.629, "bond_order": 0.59, "charge": -0.58, "hydrogen_bonds_accepted": 0, "angle_from_the_leaving_atom": 89}, {"atoms": "Si2–F3", "group": "F", "length_ang": 1.63, "bond_order": 0.59, "charge": -0.58, "hydrogen_bonds_accepted": 0, "angle_from_the_leaving_atom": 88}, {"atoms": "Si2–N4", "group": "NH₂(Si)", "length_ang": 1.916, "bond_order": 0.5, "charge": -0.94, "hydrogen_bonds_accepted": 0, "angle_from_the_leaving_atom": 175}, {"atoms": "Si2–O8", "group": "OH", "length_ang": 1.623, "bond_order": 0.79, "charge": -0.91, "hydrogen_bonds_accepted": 1, "angle_from_the_leaving_atom": 90}]}, {"point": "saddle 7", "what": "Between the two ends of its descents, H17 moves from N4 to O9.", "unstable_mode_per_cm": "1017i", "that_mode_mostly_changes": ["N4–H17", "O9–H17"], "free_energy_at_25_C_kJ_per_mol": {"ωB97M-V": 28.2, "PBE0-D3(BJ)": 21.3, "r²SCAN-D4": 13.6, "LC-ωPBE-D3(BJ)": 21.1, "ωB97M-V in C-PCM": 31.5}, "energy_without_thermal_terms_by_ωB97M-V_kJ_per_mol": -39.8, "centre": "Si2", "centre's_charge": 1.91, "centre's_neighbours": [{"atoms": "Si2–N6", "group": "NH₂(Si), which leaves", "length_ang": 1.858, "bond_order": 0.55, "charge": -0.95, "hydrogen_bonds_accepted": 0}, {"atoms": "Si2–F1", "group": "F", "length_ang": 1.705, "bond_order": 0.49, "charge": -0.63, "hydrogen_bonds_accepted": 0, "angle_from_the_leaving_atom": 87}, {"atoms": "Si2–F3", "group": "F", "length_ang": 1.684, "bond_order": 0.51, "charge": -0.64, "hydrogen_bonds_accepted": 0, "angle_from_the_leaving_atom": 87}, {"atoms": "Si2–N4", "group": "NH(Si)", "length_ang": 1.799, "bond_order": 0.65, "charge": -1.06, "hydrogen_bonds_accepted": 1, "angle_from_the_leaving_atom": 122}, {"atoms": "Si2–O14", "group": "OH", "length_ang": 1.651, "bond_order": 0.76, "charge": -0.89, "hydrogen_bonds_accepted": 0, "angle_from_the_leaving_atom": 115}], "other_changing_bonds": [{"atoms": "N4–H17", "length_ang": 1.302, "bond_order": 0.41}, {"atoms": "O9–H17", "length_ang": 1.216, "bond_order": 0.42}]}, {"point": "intermediate 7", "what": "an adduct", "molecules": "Si₃H₁₀N₂OF₂ + H₃PO₄ + 3 H₂O", "free_energy_at_25_C_kJ_per_mol": {"ωB97M-V": -0.5, "PBE0-D3(BJ)": 2.1, "r²SCAN-D4": -4.4, "LC-ωPBE-D3(BJ)": -1.5, "ωB97M-V in C-PCM": 7.0}, "energy_without_thermal_terms_by_ωB97M-V_kJ_per_mol": -75.0, "centre": "Si2", "centre's_charge": 1.9, "centre's_neighbours": [{"atoms": "Si2–N6", "group": "NH₂(Si), which leaves", "length_ang": 1.988, "bond_order": 0.43, "charge": -0.94, "hydrogen_bonds_accepted": 0}, {"atoms": "Si2–F1", "group": "F", "length_ang": 1.698, "bond_order": 0.51, "charge": -0.62, "hydrogen_bonds_accepted": 0, "angle_from_the_leaving_atom": 176}, {"atoms": "Si2–F3", "group": "F", "length_ang": 1.645, "bond_order": 0.58, "charge": -0.59, "hydrogen_bonds_accepted": 0, "angle_from_the_leaving_atom": 86}, {"atoms": "Si2–N4", "group": "NH(Si)", "length_ang": 1.714, "bond_order": 0.78, "charge": -1.19, "hydrogen_bonds_accepted": 0, "angle_from_the_leaving_atom": 92}, {"atoms": "Si2–O8", "group": "OH", "length_ang": 1.675, "bond_order": 0.68, "charge": -0.87, "hydrogen_bonds_accepted": 1, "angle_from_the_leaving_atom": 87}], "imaginary_modes_counted_as_real_per_cm": ["26i"]}, {"point": "saddle 8", "what": "Between the two ends of its descents, Si2–N6 breaks.", "unstable_mode_per_cm": "125i", "that_mode_mostly_changes": ["Si2–N6"], "free_energy_at_25_C_kJ_per_mol": {"ωB97M-V": 23.2, "PBE0-D3(BJ)": 27.2, "r²SCAN-D4": 20.3, "LC-ωPBE-D3(BJ)": 28.2, "ωB97M-V in C-PCM": 33.4}, "energy_without_thermal_terms_by_ωB97M-V_kJ_per_mol": -44.9, "centre": "Si2", "centre's_charge": 1.95, "centre's_neighbours": [{"atoms": "Si2–N6", "group": "NH₂(Si), which leaves", "length_ang": 2.494, "bond_order": 0.2, "charge": -0.98, "hydrogen_bonds_accepted": 0}, {"atoms": "Si2–F1", "group": "F", "length_ang": 1.617, "bond_order": 0.62, "charge": -0.57, "hydrogen_bonds_accepted": 0, "angle_from_the_leaving_atom": 79}, {"atoms": "Si2–F3", "group": "F", "length_ang": 1.647, "bond_order": 0.56, "charge": -0.61, "hydrogen_bonds_accepted": 0, "angle_from_the_leaving_atom": 174}, {"atoms": "Si2–N4", "group": "NH(Si)", "length_ang": 1.693, "bond_order": 0.82, "charge": -1.19, "hydrogen_bonds_accepted": 0, "angle_from_the_leaving_atom": 84}, {"atoms": "Si2–O8", "group": "OH", "length_ang": 1.636, "bond_order": 0.74, "charge": -0.88, "hydrogen_bonds_accepted": 1, "angle_from_the_leaving_atom": 85}]}, {"point": "the products' complex", "molecules": "Si₂H₇NO₂F₂ + H₂PO₄⁻ + SiH₆N⁺ + 2 H₂O", "free_energy_at_25_C_kJ_per_mol": {"ωB97M-V": -36.8, "PBE0-D3(BJ)": -32.9, "r²SCAN-D4": -43.3, "LC-ωPBE-D3(BJ)": -36.7, "ωB97M-V in C-PCM": -31.4}, "energy_without_thermal_terms_by_ωB97M-V_kJ_per_mol": -115.1, "centre": "Si2", "centre's_charge": 1.95, "centre's_neighbours": [{"atoms": "Si2–N6", "group": "NH₃(Si), which leaves", "length_ang": 4.996, "bond_order": 0, "charge": -0.8, "hydrogen_bonds_accepted": 0}, {"atoms": "Si2–F1", "group": "F", "length_ang": 1.634, "bond_order": 0.59, "charge": -0.6, "hydrogen_bonds_accepted": 0}, {"atoms": "Si2–F3", "group": "F", "length_ang": 1.716, "bond_order": 0.5, "charge": -0.6, "hydrogen_bonds_accepted": 1}, {"atoms": "Si2–N4", "group": "NH₂(Si)", "length_ang": 1.972, "bond_order": 0.42, "charge": -0.94, "hydrogen_bonds_accepted": 0}, {"atoms": "Si2–O8", "group": "OH", "length_ang": 1.643, "bond_order": 0.75, "charge": -0.91, "hydrogen_bonds_accepted": 1}, {"atoms": "Si2–O14", "group": "OH", "length_ang": 1.655, "bond_order": 0.72, "charge": -0.9, "hydrogen_bonds_accepted": 0}], "imaginary_modes_counted_as_real_per_cm": ["12i"]}], "another_path": {"mechanism": "associative: the centre takes a new group, and the bond breaks afterwards", "points": ["the reactants' complex", "saddle 1", "intermediate 1", "saddle 2", "intermediate 2", "saddle 3", "intermediate 3", "saddle 4", "intermediate 4", "saddle 5", "intermediate 5", {"point": "saddle 9", "what": "Between the two ends of its descents, H29 moves from O16 to O13.", "unstable_mode_per_cm": "58i", "that_mode_mostly_changes": [], "free_energy_at_25_C_kJ_per_mol": {"ωB97M-V": 17.5, "PBE0-D3(BJ)": 26.4, "r²SCAN-D4": 14.8, "LC-ωPBE-D3(BJ)": 14.3, "ωB97M-V in C-PCM": 31.1}, "energy_without_thermal_terms_by_ωB97M-V_kJ_per_mol": -63.7, "centre": "Si2", "centre's_charge": 1.86, "centre's_neighbours": [{"atoms": "Si2–N6", "group": "NH₂(Si), which leaves", "length_ang": 1.922, "bond_order": 0.49, "charge": -0.93, "hydrogen_bonds_accepted": 0}, {"atoms": "Si2–F1", "group": "F", "length_ang": 1.683, "bond_order": 0.51, "charge": -0.62, "hydrogen_bonds_accepted": 0, "angle_from_the_leaving_atom": 89}, {"atoms": "Si2–F3", "group": "F", "length_ang": 1.677, "bond_order": 0.51, "charge": -0.62, "hydrogen_bonds_accepted": 0, "angle_from_the_leaving_atom": 90}, {"atoms": "Si2–N4", "group": "NH₂(Si)", "length_ang": 1.928, "bond_order": 0.48, "charge": -0.93, "hydrogen_bonds_accepted": 0, "angle_from_the_leaving_atom": 171}, {"atoms": "Si2–O13", "group": "OH(P)", "length_ang": 1.952, "bond_order": 0.37, "charge": -0.82, "hydrogen_bonds_accepted": 0, "angle_from_the_leaving_atom": 85}, {"atoms": "Si2–O14", "group": "OH", "length_ang": 1.695, "bond_order": 0.65, "charge": -0.92, "hydrogen_bonds_accepted": 0, "angle_from_the_leaving_atom": 95}], "other_changing_bonds": [{"atoms": "O13–H29", "length_ang": 1.047, "bond_order": 0.6}, {"atoms": "O16–H29", "length_ang": 1.47, "bond_order": 0.22}, {"atoms": "O16–H34", "length_ang": 0.971, "bond_order": 0.81}]}, {"point": "intermediate 8", "what": "an adduct", "molecules": "Si₃H₁₃PN₂O₅F₂ + 3 H₂O", "free_energy_at_25_C_kJ_per_mol": {"ωB97M-V": 9.6, "PBE0-D3(BJ)": 16.2, "r²SCAN-D4": 3.2, "LC-ωPBE-D3(BJ)": 6.1, "ωB97M-V in C-PCM": 22.2}, "energy_without_thermal_terms_by_ωB97M-V_kJ_per_mol": -74.0, "centre": "Si2", "centre's_charge": 1.86, "centre's_neighbours": [{"atoms": "Si2–N6", "group": "NH₂(Si), which leaves", "length_ang": 1.928, "bond_order": 0.48, "charge": -0.93, "hydrogen_bonds_accepted": 0}, {"atoms": "Si2–F1", "group": "F", "length_ang": 1.686, "bond_order": 0.51, "charge": -0.62, "hydrogen_bonds_accepted": 0, "angle_from_the_leaving_atom": 89}, {"atoms": "Si2–F3", "group": "F", "length_ang": 1.681, "bond_order": 0.51, "charge": -0.62, "hydrogen_bonds_accepted": 0, "angle_from_the_leaving_atom": 90}, {"atoms": "Si2–N4", "group": "NH₂(Si)", "length_ang": 1.928, "bond_order": 0.48, "charge": -0.93, "hydrogen_bonds_accepted": 0, "angle_from_the_leaving_atom": 172}, {"atoms": "Si2–O13", "group": "OH(P)", "length_ang": 1.927, "bond_order": 0.39, "charge": -0.83, "hydrogen_bonds_accepted": 0, "angle_from_the_leaving_atom": 86}, {"atoms": "Si2–O14", "group": "OH", "length_ang": 1.698, "bond_order": 0.64, "charge": -0.92, "hydrogen_bonds_accepted": 0, "angle_from_the_leaving_atom": 94}]}, {"point": "saddle 10", "what": "Between the two ends of its descents, Si2–O13 breaks.", "unstable_mode_per_cm": "37i", "that_mode_mostly_changes": ["Si2–O13"], "free_energy_at_25_C_kJ_per_mol": {"ωB97M-V": 32.2, "PBE0-D3(BJ)": 34.6, "r²SCAN-D4": 27.0, "LC-ωPBE-D3(BJ)": 29.0, "ωB97M-V in C-PCM": 40.2}, "energy_without_thermal_terms_by_ωB97M-V_kJ_per_mol": -47.2, "centre": "Si2", "centre's_charge": 1.92, "centre's_neighbours": [{"atoms": "Si2–N6", "group": "NH₂(Si), which leaves", "length_ang": 1.861, "bond_order": 0.56, "charge": -0.94, "hydrogen_bonds_accepted": 0}, {"atoms": "Si2–F1", "group": "F", "length_ang": 1.679, "bond_order": 0.52, "charge": -0.61, "hydrogen_bonds_accepted": 0, "angle_from_the_leaving_atom": 88}, {"atoms": "Si2–F3", "group": "F", "length_ang": 1.668, "bond_order": 0.53, "charge": -0.63, "hydrogen_bonds_accepted": 0, "angle_from_the_leaving_atom": 87}, {"atoms": "Si2–N4", "group": "NH₂(Si)", "length_ang": 1.866, "bond_order": 0.56, "charge": -0.94, "hydrogen_bonds_accepted": 0, "angle_from_the_leaving_atom": 138}, {"atoms": "Si2–O13", "group": "OH(P)", "length_ang": 3.105, "bond_order": 0.03, "charge": -0.88, "hydrogen_bonds_accepted": 0, "angle_from_the_leaving_atom": 71}, {"atoms": "Si2–O14", "group": "OH", "length_ang": 1.645, "bond_order": 0.75, "charge": -0.9, "hydrogen_bonds_accepted": 0, "angle_from_the_leaving_atom": 111}]}, "intermediate 6", "saddle 7", "intermediate 7", "saddle 8", "the products' complex"], "barrier_at_25_C_kJ_per_mol": {"ωB97M-V": 66.9, "PBE0-D3(BJ)": 63.4, "r²SCAN-D4": 63.1, "LC-ωPBE-D3(BJ)": 69.3, "ωB97M-V in C-PCM": 73.2}}, "other_minima": [{"point": "intermediate 9", "what": "an adduct", "molecules": "Si₃H₁₂N₂O₂F₂ + H₃PO₄ + 2 H₂O", "free_energy_at_25_C_kJ_per_mol": {"ωB97M-V": -21.8, "PBE0-D3(BJ)": -18.3, "r²SCAN-D4": -28.8, "LC-ωPBE-D3(BJ)": -27.3, "ωB97M-V in C-PCM": -17.5}, "energy_without_thermal_terms_by_ωB97M-V_kJ_per_mol": -106.8, "centre": "Si2", "centre's_charge": 1.87, "centre's_neighbours": [{"atoms": "Si2–N6", "group": "NH₂(Si), which leaves", "length_ang": 1.95, "bond_order": 0.46, "charge": -0.93, "hydrogen_bonds_accepted": 0}, {"atoms": "Si2–F1", "group": "F", "length_ang": 1.699, "bond_order": 0.51, "charge": -0.64, "hydrogen_bonds_accepted": 0, "angle_from_the_leaving_atom": 88}, {"atoms": "Si2–F3", "group": "F", "length_ang": 1.707, "bond_order": 0.5, "charge": -0.63, "hydrogen_bonds_accepted": 0, "angle_from_the_leaving_atom": 89}, {"atoms": "Si2–N4", "group": "NH₂(Si)", "length_ang": 1.966, "bond_order": 0.44, "charge": -0.92, "hydrogen_bonds_accepted": 0, "angle_from_the_leaving_atom": 175}, {"atoms": "Si2–O8", "group": "OH", "length_ang": 1.741, "bond_order": 0.56, "charge": -0.86, "hydrogen_bonds_accepted": 1, "angle_from_the_leaving_atom": 93}, {"atoms": "Si2–O14", "group": "OH", "length_ang": 1.744, "bond_order": 0.55, "charge": -0.86, "hydrogen_bonds_accepted": 1, "angle_from_the_leaving_atom": 92}]}], "ways_into_side_wells": [{"from": "intermediate 6", "to": "an adduct", "point": "saddle 11", "what": "Between the two ends of its descents, Si2–O14 forms.", "unstable_mode_per_cm": "83i", "that_mode_mostly_changes": ["Si2–O14"], "free_energy_at_25_C_kJ_per_mol": {"ωB97M-V": 29.7, "PBE0-D3(BJ)": 35.6, "r²SCAN-D4": 24.0, "LC-ωPBE-D3(BJ)": 30.7, "ωB97M-V in C-PCM": 34.2}, "energy_without_thermal_terms_by_ωB97M-V_kJ_per_mol": -55.1, "centre": "Si2", "centre's_charge": 1.91, "centre's_neighbours": [{"atoms": "Si2–N6", "group": "NH₂(Si), which leaves", "length_ang": 1.931, "bond_order": 0.49, "charge": -0.92, "hydrogen_bonds_accepted": 0}, {"atoms": "Si2–F1", "group": "F", "length_ang": 1.629, "bond_order": 0.58, "charge": -0.59, "hydrogen_bonds_accepted": 0, "angle_from_the_leaving_atom": 93}, {"atoms": "Si2–F3", "group": "F", "length_ang": 1.643, "bond_order": 0.57, "charge": -0.58, "hydrogen_bonds_accepted": 0, "angle_from_the_leaving_atom": 87}, {"atoms": "Si2–N4", "group": "NH₂(Si)", "length_ang": 1.908, "bond_order": 0.51, "charge": -0.94, "hydrogen_bonds_accepted": 0, "angle_from_the_leaving_atom": 172}, {"atoms": "Si2–O8", "group": "OH", "length_ang": 1.648, "bond_order": 0.74, "charge": -0.88, "hydrogen_bonds_accepted": 1, "angle_from_the_leaving_atom": 92}, {"atoms": "Si2–O14", "group": "OH₂", "length_ang": 2.853, "bond_order": 0.08, "charge": -0.81, "hydrogen_bonds_accepted": 0, "angle_from_the_leaving_atom": 80}]}], "net_reaction": {"about": "That bond's reaction with the neutral reagent, between separate molecules in the continuum with no explicit water, each at 1 mol/L but for water, which is pure. Against eight measured equilibria, ωB97M-V's net reactions are 28 kJ/mol (109%) too favourable for the four in which HF replaces a borate's OH, and 6 (47%) off on average for the rest.", "smiles": "F[Si](F)(N[SiH3])N[SiH3] + O >> N[SiH3] + O[Si](F)(F)N[SiH3]", "free_energy_at_25_C_kJ_per_mol": {"ωB97M-V": -32.8, "PBE0-D3(BJ)": -29.5, "r²SCAN-D4": -36.4, "LC-ωPBE-D3(BJ)": -27.0, "CCSD(T)": -32.8, "ωB97M-V in C-PCM": -38.8}, "energy_without_thermal_terms_by_ωB97M-V_kJ_per_mol": -14.2}, "other_saddles_or_held_points": {"about": "These are the structures' own B3LYP-D4 energies, with no thermal terms, above the reactants' complex. None is on the paths above.", "list": [{"between": ["intermediate 9", "an adduct"], "is_a_saddle": true, "energy_kJ_per_mol": -49.2, "changing_bonds_ang": ["O–H 1.27", "O–H 1.15"]}, {"between": ["the products' complex", "intermediate 9"], "is_a_saddle": true, "energy_kJ_per_mol": -10.5, "changing_bonds_ang": ["Si–N 2.71"]}, {"between": ["intermediate 1", "an adduct"], "is_a_saddle": true, "energy_kJ_per_mol": 4.9, "changing_bonds_ang": ["N–H 1.41", "O–H 1.04", "O–H 1.14", "O–H 1.50"]}, {"between": ["intermediate 7", "an adduct"], "is_a_saddle": true, "energy_kJ_per_mol": 5.3, "changing_bonds_ang": ["N–H 1.38", "O–H 1.16"]}, {"between": ["an adduct", "an adduct"], "is_a_saddle": true, "energy_kJ_per_mol": 9.5, "changing_bonds_ang": ["O–H 1.26", "O–H 1.15"]}, {"between": ["the reactants' complex", "an adduct"], "is_a_saddle": true, "energy_kJ_per_mol": 11.8, "changing_bonds_ang": ["Si–O 2.38"]}, {"between": ["the products' complex", "intermediate 6"], "is_a_saddle": true, "energy_kJ_per_mol": 21.0, "changing_bonds_ang": ["Si–N 3.03"]}, {"between": ["intermediate 4", "a side reaction's product"], "is_a_saddle": false, "energy_kJ_per_mol": 21.4, "changing_bonds_ang": ["Si–N 3.42"]}]}, "starts_in_the_search": 9195, "series": ["SiF–NHSiH₃, with F or NHSiH₃ on the centre, in which what changes is the number of NHSiH₃ groups on the centre", "Si(NHSiH₃)F₂–NHSiH₃ with each etchant"], "structures_ang": {"the separate cluster": ["F 1.047 -1.564 2.110", "Si 0.684 -1.222 0.575", "F 1.247 -2.531 -0.185", "N -0.971 -1.162 0.260", "Si -2.126 0.134 0.426", "N 1.510 0.198 0.194", "Si 1.306 1.330 -1.116", "H -1.381 -2.060 -0.014", "H -3.137 -0.185 1.464", "H -2.832 0.370 -0.856", "H -1.376 1.348 0.819", "H 2.313 0.393 0.799", "H 1.155 2.708 -0.588", "H 0.088 0.936 -1.858", "H 2.475 1.307 -2.031"], "the reactants' complex": ["F 3.615 -0.600 -0.381", "Si 2.267 -1.464 -0.562", "F 2.821 -2.967 -0.385", "N 1.133 -1.177 0.653", "Si 0.689 -2.173 2.023", "N 1.676 -1.126 -2.116", "Si 0.099 -1.520 -2.796", "O 1.769 1.899 -2.158", "O -0.449 2.825 -1.224", "P -1.073 1.999 -0.048", "O -2.530 2.555 -0.001", "O -0.422 2.475 1.305", "O -0.958 0.522 -0.244", "O 1.914 1.449 1.832", "O -2.758 -1.087 1.019", "O -4.155 1.197 1.447", "H 0.373 -0.533 0.353", "H 1.928 -2.739 2.606", "H -0.215 -3.285 1.642", "H 0.007 -1.308 3.012", "H 2.409 -1.042 -2.828", "H -0.717 -2.142 -1.733", "H 0.288 -2.472 -3.917", "H -0.563 -0.301 -3.314", "H 0.435 2.463 -1.584", "H 2.521 2.140 -1.593", "H 1.729 0.920 -2.126", "H -3.183 2.048 0.609", "H 0.485 2.077 1.528", "H 2.115 1.413 2.780", "H 1.827 0.514 1.550", "H -2.075 -0.581 0.515", "H -3.148 -1.699 0.377", "H -3.745 0.294 1.371", "H -4.108 1.426 2.388"], "saddle 1": ["F 2.295 0.720 -0.089", "Si 1.672 -0.752 -0.325", "F 3.087 -1.578 -0.371", "N 0.989 -1.433 1.087", "Si 1.604 -2.822 1.959", "N 1.083 -1.027 -1.909", "Si -0.569 -1.156 -2.485", "O 1.550 1.613 -3.102", "O 0.369 2.829 -1.175", "P -0.538 2.021 -0.202", "O -1.986 2.484 -0.562", "O -0.261 2.565 1.239", "O -0.355 0.530 -0.281", "O 1.060 0.998 2.813", "O -2.360 -0.776 1.132", "O -3.852 1.488 0.903", "H -0.015 -1.297 1.205", "H 2.940 -2.520 2.522", "H 1.714 -4.032 1.107", "H 0.644 -3.087 3.056", "H 1.713 -1.645 -2.429", "H -1.484 -1.756 -1.490", "H -0.486 -2.073 -3.652", "H -1.115 0.133 -2.962", "H 0.830 2.342 -1.952", "H 2.487 1.864 -3.143", "H 1.546 0.675 -2.799", "H -2.738 2.127 0.038", "H 0.267 1.951 1.863", "H 0.569 0.823 3.632", "H 1.101 0.133 2.348", "H -1.686 -0.360 0.549", "H -2.705 -1.522 0.618", "H -3.435 0.609 1.097", "H -3.935 1.932 1.761"], "intermediate 1": ["F 1.907 0.264 -0.255", "Si 0.801 -0.928 -0.027", "F 1.983 -2.098 -0.390", "N 0.578 -1.520 1.591", "Si -0.832 -1.271 2.586", "N -0.163 -1.401 -1.395", "Si 0.083 -2.853 -2.324", "O -0.323 0.935 -3.070", "O -0.002 2.477 -0.998", "P -0.774 1.862 0.215", "O -2.305 2.044 0.009", "O -0.444 2.706 1.454", "O -0.450 0.389 0.381", "O 2.471 0.065 3.106", "O 1.784 2.583 2.531", "O -3.016 1.176 -2.303", "H 1.038 -2.417 1.755", "H -2.113 -1.464 1.861", "H -0.842 0.067 3.219", "H -0.758 -2.291 3.665", "H -1.137 -1.099 -1.346", "H 0.135 -4.091 -1.504", "H 1.323 -2.774 -3.131", "H -1.075 -2.964 -3.248", "H -0.063 1.947 -1.861", "H 0.197 1.026 -3.883", "H -0.088 0.061 -2.671", "H -2.651 1.680 -0.890", "H 2.070 1.644 2.725", "H 1.882 -0.515 2.565", "H 3.371 -0.156 2.821", "H 0.525 2.624 1.897", "H 2.458 2.946 1.935", "H -2.148 1.049 -2.748", "H -3.421 0.294 -2.274"], "saddle 2": ["F 1.918 0.430 -0.377", "Si 0.808 -0.747 -0.104", "F 1.999 -1.920 -0.456", "N 0.694 -1.328 1.580", "Si -0.853 -1.241 2.451", "N -0.202 -1.340 -1.380", "Si 0.034 -2.836 -2.240", "O -0.508 0.976 -3.110", "O -0.093 2.606 -1.064", "P -0.732 2.012 0.254", "O -2.299 2.118 0.116", "O -0.285 2.813 1.426", "O -0.413 0.507 0.320", "O 2.353 -0.034 3.002", "O 2.074 2.452 2.599", "O -3.117 0.986 -2.098", "H 1.104 -2.264 1.660", "H -2.003 -1.540 1.570", "H -1.007 0.083 3.087", "H -0.773 -2.278 3.508", "H -1.172 -1.027 -1.331", "H 0.160 -4.020 -1.353", "H 1.227 -2.778 -3.117", "H -1.169 -3.024 -3.092", "H -0.217 2.054 -1.893", "H -0.077 1.077 -3.973", "H -0.205 0.117 -2.737", "H -2.671 1.660 -0.708", "H 2.266 0.988 2.820", "H 1.615 -0.602 2.337", "H 3.255 -0.300 2.755", "H 1.202 2.598 2.136", "H 2.750 2.796 1.995", "H -2.280 0.945 -2.612", "H -3.383 0.061 -1.975"], "intermediate 2": ["F 1.580 -1.668 -1.599", "Si 1.037 -1.348 -0.033", "F 0.204 -2.757 -0.006", "N 0.235 -0.962 1.719", "Si 0.318 0.747 2.306", "N 2.629 -1.255 0.581", "Si 4.099 -1.373 -0.338", "O -2.457 -1.848 -1.697", "O -1.002 -0.042 -2.763", "P -0.110 0.840 -1.835", "O -1.072 1.992 -1.336", "O 1.108 1.348 -2.502", "O 0.159 0.005 -0.531", "O -3.286 1.320 0.275", "O -2.558 -1.208 0.945", "O 0.079 3.943 -0.063", "H 0.587 -1.620 2.425", "H 0.396 0.694 3.782", "H 1.528 1.384 1.753", "H -0.911 1.430 1.872", "H -2.021 -2.707 -1.811", "H 4.191 -0.334 -1.393", "H 4.275 -2.699 -0.982", "H 5.212 -1.170 0.623", "H -0.773 -1.192 1.601", "H 0.312 4.673 -0.660", "H 2.769 -1.118 1.580", "H -2.552 1.580 -0.322", "H -1.593 -0.760 -2.318", "H -2.879 -0.282 0.783", "H -4.075 1.317 -0.288", "H -2.503 -1.705 -0.715", "H -3.242 -1.634 1.483", "H -0.608 2.755 -0.853", "H 0.925 3.654 0.316"], "saddle 3": ["F 2.157 -1.124 -1.567", "Si 1.427 -0.909 -0.072", "F 2.868 -0.936 0.680", "N 0.612 -0.656 1.681", "Si 0.838 0.988 2.424", "N 0.528 -2.450 -0.293", "Si 1.191 -3.729 -1.375", "O -1.688 -1.649 -1.201", "O -0.807 0.442 -2.498", "P 0.212 1.302 -1.802", "O -0.590 2.521 -1.138", "O 1.387 1.802 -2.571", "O 0.704 0.517 -0.480", "O -2.777 1.959 0.479", "O -2.278 -0.601 1.184", "O 0.940 4.292 0.094", "H 0.931 -1.384 2.333", "H 2.126 1.540 1.964", "H -0.303 1.819 2.012", "H 0.849 0.787 3.888", "H -0.572 -2.094 -0.773", "H 2.632 -3.921 -1.119", "H 0.921 -3.343 -2.772", "H 0.441 -4.955 -1.021", "H -0.417 -0.788 1.588", "H 1.357 4.908 -0.531", "H 0.229 -2.870 0.595", "H -2.022 2.181 -0.113", "H -1.439 -0.834 -1.744", "H -2.516 0.344 0.982", "H -3.564 2.029 -0.083", "H -2.086 -1.295 -0.358", "H -2.975 -0.935 1.768", "H -0.003 3.200 -0.688", "H 1.685 3.843 0.527"], "intermediate 3": ["F 0.420 1.361 2.114", "Si -0.428 0.343 1.167", "F -1.957 -0.022 1.581", "N 0.190 -1.112 2.223", "Si -0.030 -2.781 1.541", "N -1.104 1.881 0.244", "Si 0.082 3.093 -0.427", "O 2.983 -0.868 2.409", "O 2.050 -0.503 -1.878", "P 0.566 -0.390 -1.731", "O -0.127 0.769 -2.390", "O -0.077 -1.775 -2.159", "O 0.242 -0.338 -0.150", "O 3.586 0.476 0.121", "O -2.740 0.890 -2.009", "O -2.698 -1.827 -1.856", "H -0.222 -1.056 3.164", "H -1.306 -2.814 0.806", "H 1.128 -3.048 0.671", "H -0.057 -3.703 2.695", "H -1.756 1.570 -0.501", "H -0.460 3.618 -1.692", "H 1.396 2.449 -0.576", "H 0.143 4.157 0.598", "H 1.224 -0.979 2.373", "H 3.293 -0.325 3.150", "H -1.712 2.376 0.910", "H -3.255 1.447 -2.610", "H 3.226 -0.357 1.593", "H 3.021 0.125 -0.618", "H 3.326 1.406 0.205", "H -1.807 0.882 -2.355", "H -2.898 -0.863 -1.951", "H -1.081 -1.822 -2.072", "H -3.161 -2.261 -2.588"], "saddle 4": ["F 0.424 0.986 2.397", "Si -0.049 -0.073 1.235", "F -1.462 -0.703 1.715", "N 0.989 -1.384 2.162", "Si 0.982 -3.090 1.520", "N -0.833 1.406 0.352", "Si -1.775 2.615 1.322", "O 1.494 2.902 -0.449", "O 2.496 -0.719 -1.564", "P 1.011 -0.881 -1.658", "O 0.441 0.408 -2.411", "O 0.458 -2.141 -2.257", "O 0.382 -0.783 -0.185", "O 2.783 0.675 0.783", "O -2.211 0.375 -1.994", "O -2.211 -2.326 -1.830", "H 0.741 -1.372 3.160", "H -0.382 -3.394 1.057", "H 1.986 -3.155 0.446", "H 1.362 -3.950 2.660", "H -0.055 1.934 -0.101", "H -2.701 3.271 0.376", "H -0.809 3.579 1.879", "H -2.513 1.895 2.375", "H 1.952 -1.017 2.131", "H 1.723 2.908 -1.392", "H -1.417 1.061 -0.436", "H -0.555 0.441 -2.437", "H 1.538 3.831 -0.171", "H 2.843 0.156 -0.053", "H 2.496 1.557 0.476", "H -2.894 0.765 -2.560", "H -2.373 -0.605 -1.978", "H -1.236 -2.356 -2.018", "H -2.628 -2.816 -2.554"], "intermediate 4": ["F 2.076 0.979 0.458", "Si 0.962 -0.282 0.349", "F 2.166 -1.441 0.426", "N 1.145 -0.255 -1.581", "Si 2.584 0.572 -2.301", "N 0.820 -0.297 2.264", "Si -0.088 1.009 3.125", "O -0.780 -2.558 3.160", "O -2.380 -0.309 -0.388", "P -1.795 -1.683 -0.089", "O -1.841 -2.571 -1.431", "O -2.448 -2.503 0.977", "O -0.268 -1.499 0.226", "O -0.333 3.012 -1.339", "O -0.333 1.022 0.291", "O -1.371 0.860 -2.702", "H 0.286 0.127 -2.026", "H 2.580 0.222 -3.739", "H 2.416 2.025 -2.129", "H 3.800 0.052 -1.651", "H 1.776 -0.339 2.637", "H -1.520 0.843 2.825", "H 0.445 2.322 2.721", "H 0.158 0.782 4.567", "H 1.151 -1.240 -1.873", "H -1.439 -2.566 2.422", "H 0.378 -1.196 2.555", "H -1.505 -2.106 -2.217", "H -1.289 -2.331 3.952", "H 0.518 3.324 -1.683", "H -0.700 2.420 -2.037", "H -0.200 1.864 -0.263", "H -1.254 0.650 0.049", "H -1.804 0.672 -3.548", "H -1.915 0.422 -2.007"], "saddle 5": ["F 0.400 1.249 2.301", "Si 0.222 0.178 1.004", "F -1.211 -0.425 1.649", "N 1.174 -1.166 2.029", "Si 1.167 -2.883 1.449", "N -0.835 1.513 0.063", "Si -1.471 2.921 1.004", "O 2.680 3.227 0.746", "O 2.061 -0.382 -1.759", "P 0.635 -0.969 -1.816", "O -0.215 0.103 -2.632", "O 0.501 -2.338 -2.395", "O 0.073 -0.937 -0.351", "O 1.746 0.761 0.323", "O -2.717 -0.248 -1.864", "O -2.196 -2.948 -1.960", "H 0.798 -1.130 2.985", "H -0.225 -3.302 1.218", "H 2.017 -2.957 0.250", "H 1.765 -3.678 2.545", "H -0.294 1.865 -0.736", "H -2.395 3.638 0.096", "H -0.332 3.788 1.355", "H -2.200 2.413 2.179", "H 2.146 -0.847 2.126", "H 3.374 3.245 1.424", "H -1.622 1.010 -0.376", "H -1.204 0.017 -2.477", "H 1.987 3.814 1.090", "H 2.053 0.277 -0.753", "H 2.075 1.680 0.516", "H -3.446 0.011 -2.448", "H -2.689 -1.238 -1.890", "H -1.238 -2.852 -2.174", "H -2.581 -3.410 -2.719"], "intermediate 5": ["F -1.508 0.531 -2.357", "Si -0.683 0.218 -0.912", "F -2.061 -0.552 -0.255", "N -0.169 -1.517 -1.673", "Si -1.066 -2.986 -1.125", "N 0.943 0.938 -1.736", "Si 1.460 2.574 -1.169", "O -1.144 2.103 2.367", "O 2.231 -1.256 1.677", "P 0.920 -0.567 1.809", "O 1.085 0.756 2.658", "O -0.103 -1.493 2.575", "O 0.291 -0.166 0.475", "O -1.075 1.767 -0.254", "O -2.463 -0.369 2.466", "O 2.673 -1.355 -1.031", "H -0.249 -1.450 -2.695", "H -0.363 -4.140 -1.732", "H -0.991 -3.070 0.342", "H -2.445 -2.917 -1.639", "H 1.722 0.272 -1.586", "H 0.521 3.583 -1.687", "H 1.586 2.570 0.296", "H 2.795 2.794 -1.778", "H 0.844 -1.662 -1.497", "H -1.254 3.026 2.640", "H 0.814 0.966 -2.755", "H 0.269 1.351 2.634", "H -1.161 2.087 1.366", "H -1.735 2.252 -0.768", "H 2.653 -1.395 -0.044", "H -1.046 -1.116 2.602", "H -2.529 -0.438 1.492", "H 3.421 -1.900 -1.314", "H -2.183 0.561 2.608"], "saddle 6": ["F 1.817 -0.649 -1.211", "Si 0.591 0.422 -1.442", "F 0.840 0.968 -2.947", "N 1.717 1.731 -0.590", "Si 3.526 1.584 -0.760", "N -0.477 -1.081 -1.945", "Si -2.172 -0.762 -2.526", "O -1.627 -2.994 2.861", "O -0.445 -0.621 3.577", "P -0.283 0.183 2.321", "O -1.719 0.150 1.592", "O 0.241 1.589 2.421", "O 0.688 -0.551 1.273", "O -0.777 1.096 -0.818", "O -0.751 3.326 0.618", "O -0.382 -2.844 0.450", "H 1.481 1.710 0.418", "H 3.966 0.538 0.177", "H 3.814 1.261 -2.169", "H 4.077 2.905 -0.391", "H -0.527 -1.724 -1.127", "H -3.033 -0.616 -1.341", "H -2.148 0.437 -3.382", "H -2.554 -1.956 -3.310", "H 1.416 2.668 -0.892", "H -1.309 -3.714 3.426", "H 0.041 -1.626 -2.647", "H -1.643 0.455 0.659", "H 0.391 -1.472 1.019", "H -0.776 2.002 -0.392", "H -1.209 -2.172 3.224", "H -0.433 2.786 1.390", "H -1.653 3.598 0.844", "H 0.205 -3.606 0.334", "H -0.895 -3.020 1.284"], "intermediate 6": ["F 0.090 0.804 -3.257", "Si 0.019 0.875 -1.632", "F 0.651 2.225 -0.974", "N 1.753 0.067 -1.537", "Si 2.065 -1.441 -2.505", "N -1.663 1.829 -1.784", "Si -2.184 2.862 -0.371", "O -0.725 -0.285 -0.774", "O 2.271 -0.634 1.142", "P 1.511 -1.920 1.358", "O 2.516 -3.144 1.619", "O 0.780 -1.951 2.761", "O 0.563 -2.253 0.227", "O 0.971 1.545 2.319", "O -1.185 -0.216 2.978", "O -2.900 -0.457 0.889", "H 2.439 0.776 -1.826", "H 3.014 -2.274 -1.742", "H 0.782 -2.124 -2.740", "H 2.664 -0.982 -3.775", "H -1.623 2.427 -2.621", "H -1.573 4.185 -0.590", "H -1.701 2.217 0.859", "H -3.659 2.930 -0.414", "H -0.213 -1.076 -0.386", "H -2.390 1.136 -2.004", "H 1.497 0.834 1.890", "H 3.126 -3.308 0.881", "H -2.197 -0.436 0.200", "H 1.984 -0.116 -0.528", "H 0.008 -1.307 2.849", "H 0.155 1.079 2.588", "H -1.656 -0.218 3.826", "H -3.315 -1.328 0.802", "H -1.878 -0.322 2.273"], "saddle 7": ["F 1.435 0.257 -2.285", "Si 0.134 1.325 -2.011", "F -1.177 2.285 -1.569", "N 1.212 2.331 -0.982", "Si 2.981 2.314 -1.250", "N -0.811 -0.130 -1.343", "Si -2.289 -0.684 -2.250", "O -1.743 -2.312 1.871", "O 0.952 1.884 1.482", "P 0.387 0.518 1.882", "O 0.494 0.469 3.452", "O -1.012 0.246 1.395", "O 1.389 -0.570 1.315", "O -0.100 1.647 -3.613", "O -0.529 -1.784 4.318", "O 0.271 -2.563 0.026", "H 1.058 2.068 0.284", "H 3.549 1.098 -0.639", "H 3.304 2.399 -2.690", "H 3.497 3.516 -0.554", "H -1.083 0.079 -0.348", "H -3.214 0.458 -2.347", "H -1.821 -1.143 -3.571", "H -2.855 -1.790 -1.453", "H 0.853 3.293 -0.970", "H -1.647 -1.346 1.668", "H -0.188 -0.947 -1.241", "H 0.100 -0.378 3.851", "H 0.983 -1.361 0.836", "H 0.517 1.213 -4.221", "H -2.684 -2.521 1.769", "H -1.180 -1.673 5.029", "H -1.048 -2.088 3.534", "H 0.773 -3.392 0.015", "H -0.508 -2.719 0.610"], "intermediate 7": ["F 0.818 -0.922 -3.001", "Si -0.033 -1.247 -1.568", "F -0.695 -2.589 -2.250", "N 1.420 -1.338 -0.664", "Si 2.996 -0.889 -1.234", "N -1.123 -1.698 0.033", "Si -1.246 -3.434 0.512", "O -0.958 0.142 -1.706", "O -0.152 3.610 -0.439", "P -0.539 2.610 0.708", "O 0.729 1.686 0.840", "O -1.725 1.696 0.222", "O -0.930 3.332 1.944", "O 0.418 2.343 -2.692", "O -1.308 1.367 3.913", "O 0.100 -0.344 2.350", "H 1.371 -1.484 0.342", "H 3.040 0.493 -1.779", "H 3.519 -1.807 -2.276", "H 3.903 -0.952 -0.059", "H -2.071 -1.341 -0.141", "H -2.279 -4.063 -0.331", "H -1.636 -3.476 1.938", "H 0.080 -4.053 0.320", "H -0.554 0.831 -2.280", "H -1.481 1.051 -0.521", "H 0.090 3.177 -1.317", "H 1.355 2.090 -2.743", "H -2.256 1.178 3.987", "H -0.439 0.161 3.015", "H 0.235 2.822 -3.517", "H -1.247 2.131 3.294", "H -0.779 -1.146 0.840", "H 0.584 0.864 1.413", "H 0.794 -0.803 2.847"], "saddle 8": ["F 0.555 -1.669 -2.740", "Si -0.419 -1.244 -1.521", "F -1.776 -1.938 -2.145", "N -0.400 -2.075 -0.045", "Si -1.454 -3.367 0.463", "N 1.763 -0.335 -0.725", "Si 3.005 -0.097 -1.948", "O -0.883 0.324 -1.560", "O -0.373 3.551 0.206", "P -0.670 2.447 1.283", "O 0.680 1.649 1.388", "O -1.750 1.447 0.688", "O -1.173 3.036 2.540", "O 0.318 2.647 -2.186", "O -2.172 -0.613 2.678", "O 0.537 -0.613 2.607", "H 0.217 -1.735 0.691", "H -0.997 -3.783 1.810", "H -1.361 -4.525 -0.461", "H -2.880 -2.963 0.536", "H 2.076 -0.999 -0.011", "H 2.429 0.689 -3.062", "H 3.451 -1.428 -2.415", "H 4.179 0.642 -1.412", "H -0.311 1.075 -1.859", "H -1.477 0.989 -0.162", "H -0.078 3.232 -0.700", "H 1.257 2.736 -2.419", "H -2.221 0.072 1.982", "H -0.439 -0.693 2.770", "H -0.167 3.085 -2.905", "H -2.569 -0.199 3.459", "H 1.502 0.518 -0.219", "H 0.646 0.769 1.913", "H 0.957 -0.634 3.480"], "the products' complex": ["F 2.435 -2.802 0.813", "Si 1.418 -1.746 0.092", "F 0.263 -1.994 1.336", "N 2.771 -1.567 -1.332", "Si 2.968 -2.953 -2.481", "N -2.306 1.505 -0.635", "Si -3.194 -0.084 -0.758", "O 1.624 -0.147 0.411", "O -1.443 1.188 4.134", "P -0.941 1.129 2.609", "O -1.618 -0.190 1.998", "O 0.552 0.989 2.548", "O -1.590 2.308 1.936", "O 0.411 -2.316 -1.091", "O 0.405 1.718 -1.327", "O 0.183 3.834 0.468", "H 2.544 -0.716 -1.863", "H 2.742 -4.206 -1.739", "H 1.998 -2.762 -3.574", "H 4.355 -2.896 -2.994", "H -1.329 1.478 -1.033", "H -4.236 -0.072 0.284", "H -2.207 -1.158 -0.591", "H -3.778 -0.088 -2.114", "H -0.472 3.362 1.036", "H -2.800 2.264 -1.122", "H -1.037 0.518 4.710", "H -0.975 -0.910 1.797", "H 1.206 0.242 1.232", "H 3.666 -1.347 -0.877", "H 0.876 1.046 -0.789", "H -0.471 -2.594 -0.802", "H -2.163 1.827 0.358", "H -0.288 4.610 0.129", "H 0.430 2.531 -0.769"], "saddle 9": ["F 1.397 -0.203 -1.527", "Si 0.179 0.849 -1.038", "F -1.012 1.791 -0.326", "N 1.502 2.097 -0.401", "Si 3.250 1.674 -0.571", "N -1.120 -0.523 -1.395", "Si -2.368 -0.157 -2.651", "O -1.029 -2.905 2.633", "O 0.305 -0.549 3.172", "P 0.070 0.575 2.227", "O -1.512 0.850 2.188", "O 0.818 1.860 2.340", "O 0.375 -0.007 0.705", "O -0.009 1.607 -2.542", "O -2.650 -1.460 0.879", "O 1.534 -2.242 0.693", "H 1.313 2.269 0.609", "H 3.497 0.449 0.210", "H 3.561 1.522 -2.004", "H 4.008 2.810 0.000", "H -1.610 -0.825 -0.523", "H -2.967 1.157 -2.364", "H -1.733 -0.227 -3.979", "H -3.389 -1.223 -2.524", "H 1.315 2.994 -0.866", "H -1.553 -3.137 3.415", "H -0.606 -1.365 -1.686", "H -1.747 1.537 1.536", "H 0.851 -0.940 0.690", "H 0.576 1.284 -3.240", "H -0.534 -2.089 2.891", "H -2.119 -2.088 1.423", "H -2.547 -0.624 1.370", "H 1.471 -2.659 -0.182", "H 2.484 -2.101 0.836"], "intermediate 8": ["F 1.455 -0.189 -1.509", "Si 0.236 0.874 -1.035", "F -0.965 1.840 -0.363", "N 1.552 2.150 -0.441", "Si 3.301 1.729 -0.596", "N -1.069 -0.507 -1.367", "Si -2.318 -0.161 -2.629", "O -0.653 -2.831 2.533", "O 0.357 -0.410 3.188", "P 0.111 0.676 2.199", "O -1.481 0.911 2.150", "O 0.827 1.981 2.291", "O 0.442 0.069 0.703", "O 0.046 1.587 -2.564", "O -2.575 -1.471 0.957", "O 1.142 -2.291 0.643", "H 1.358 2.351 0.563", "H 3.554 0.529 0.221", "H 3.615 1.537 -2.023", "H 4.054 2.885 -0.058", "H -1.555 -0.798 -0.491", "H -2.908 1.163 -2.373", "H -1.686 -0.269 -3.956", "H -3.345 -1.216 -2.473", "H 1.361 3.031 -0.935", "H -0.657 -3.506 3.228", "H -0.555 -1.352 -1.648", "H -1.728 1.552 1.457", "H 0.767 -0.973 0.671", "H 0.634 1.243 -3.249", "H -0.332 -1.990 2.949", "H -2.014 -2.105 1.451", "H -2.439 -0.638 1.445", "H 0.952 -2.679 -0.226", "H 0.517 -2.722 1.285"], "saddle 10": ["F 1.583 -0.021 -1.781", "Si 0.319 1.070 -1.607", "F -0.935 2.043 -1.094", "N 1.445 2.150 -0.583", "Si 3.243 1.878 -0.602", "N -0.812 -0.383 -1.335", "Si -1.721 -0.959 -2.804", "O -1.628 -2.538 2.658", "O 0.571 2.046 2.039", "P 0.347 0.604 2.380", "O 1.314 0.285 3.629", "O -1.049 0.136 2.705", "O 0.937 -0.217 1.150", "O 0.257 1.579 -3.170", "O -2.792 0.108 0.612", "O 0.026 -2.590 0.525", "H 1.110 2.140 0.424", "H 3.545 0.618 0.092", "H 3.685 1.891 -2.008", "H 3.805 3.033 0.132", "H -1.540 -0.153 -0.609", "H -2.574 0.158 -3.245", "H -0.721 -1.345 -3.816", "H -2.519 -2.116 -2.350", "H 1.247 3.120 -0.871", "H -1.465 -1.566 2.747", "H -0.306 -1.191 -0.938", "H 1.156 -0.582 4.040", "H 0.637 -1.166 1.017", "H 0.911 1.204 -3.778", "H -2.577 -2.621 2.477", "H -3.320 -0.696 0.726", "H -2.206 0.142 1.410", "H 0.655 -3.326 0.569", "H -0.627 -2.736 1.259"], "intermediate 9": ["F 2.012 0.517 -2.588", "Si 1.314 -0.218 -1.224", "F 2.854 -0.752 -0.719", "N 1.179 -1.865 -2.289", "Si 0.236 -3.244 -1.603", "N 1.604 1.445 -0.247", "Si 3.011 1.548 0.875", "O -0.281 0.265 -1.728", "O -2.277 0.754 -0.284", "P -2.925 -0.475 0.470", "O -1.735 -1.235 1.163", "O -3.771 0.152 1.634", "O -3.779 -1.329 -0.388", "O 0.589 -0.977 0.168", "O -0.722 2.351 1.389", "O -2.393 1.487 3.388", "H 0.787 -1.608 -3.203", "H 0.940 -3.738 -0.406", "H 0.225 -4.297 -2.646", "H -1.136 -2.786 -1.335", "H 1.674 2.197 -0.943", "H 2.887 2.841 1.587", "H 2.916 0.436 1.838", "H 4.255 1.526 0.086", "H -3.244 0.658 2.343", "H 0.749 1.677 0.292", "H -1.348 1.943 0.751", "H -0.804 -1.114 0.741", "H -0.302 0.767 -2.555", "H 2.136 -2.172 -2.500", "H -1.469 0.536 -0.906", "H 1.225 -1.350 0.793", "H -0.784 3.306 1.235", "H -1.687 1.855 2.801", "H -1.934 0.899 4.009"], "saddle 11": ["F -0.685 0.439 -2.871", "Si -0.195 0.654 -1.332", "F 0.564 2.111 -1.360", "N 1.518 -0.138 -1.609", "Si 2.747 0.723 -2.625", "N -1.804 1.609 -0.853", "Si -3.395 1.046 -1.547", "O -0.625 -0.657 -0.432", "O 2.431 -0.533 1.023", "P 1.931 -1.787 1.701", "O 3.103 -2.879 1.818", "O 1.365 -1.648 3.082", "O 0.893 -2.517 0.724", "O 0.496 1.464 1.315", "O -0.830 -0.106 3.289", "O -2.602 -0.422 1.281", "H 1.936 -0.300 -0.655", "H 2.063 1.295 -3.799", "H 3.370 1.754 -1.777", "H 3.735 -0.298 -3.034", "H -1.863 1.623 0.174", "H -3.377 -0.424 -1.611", "H -3.475 1.657 -2.887", "H -4.458 1.552 -0.657", "H 0.297 -1.870 0.252", "H -1.667 2.595 -1.111", "H 1.278 0.870 1.283", "H 3.609 -3.006 0.998", "H -1.410 -0.616 0.190", "H 1.367 -1.088 -1.971", "H -0.039 -0.711 3.290", "H -0.057 1.055 2.011", "H -1.002 0.128 4.213", "H -3.160 -1.208 1.381", "H -2.059 -0.365 2.108"]}, "run_times": ["search by a learned potential (OrbMol-v2) plus a model of solvation (35 atoms): 942 s on 32 vCPUs (AMD EPYC).", "convergence of saddles, with the descents to their ends, by B3LYP-D4 in C-PCM water, in PySCF, 26 runs (35 atoms): 192 to 2,250 s each on 16 vCPUs (AMD EPYC, Intel Xeon).", "relaxation of the lowest candidates by B3LYP-D4 in C-PCM water, in PySCF, 14 runs (35 atoms): 85 to 1,322 s each on 16 vCPUs (AMD EPYC, Intel Xeon).", "vibrations by B3LYP-D4 in C-PCM water, in PySCF, 23 runs (35 atoms): 1,380 to 3,223 s each on 32 vCPUs (AMD EPYC, Intel Xeon).", "def2-TZVPD single points in PySCF, in four functionals in SMD water, and in ωB97M-V also in C-PCM and a vacuum, 27 runs (35 atoms): 990 to 1,759 s each on 8 vCPUs (AMD EPYC, Intel Xeon).", "search by a learned potential (OrbMol-v2) plus a model of solvation, 4 runs (11 to 20 atoms): 67 to 636 s each on 16 vCPUs (AMD EPYC, Intel Xeon).", "relaxation of the lowest candidates by B3LYP-D4 in C-PCM water, in PySCF, 4 runs (3 to 15 atoms): 17 to 218 s each on 4 vCPUs (AMD EPYC).", "vibrations by B3LYP-D4 in C-PCM water, in PySCF, 3 runs (15 to 20 atoms): 170 to 352 s each on 16 vCPUs (AMD EPYC, Intel Xeon).", "relaxation of the lowest candidates by B3LYP-D4 in C-PCM water, in PySCF, 2 runs (20 atoms): 146 to 182 s each on 8 vCPUs (AMD EPYC).", "def2-TZVPD single points in PySCF, in four functionals in SMD water, and in ωB97M-V also in C-PCM and a vacuum, 6 runs (3 to 20 atoms): 18 to 464 s each on 4 vCPUs (AMD EPYC, Intel Xeon).", "search by a learned potential (OrbMol-v2) plus a model of solvation, 2 runs (3 to 7 atoms): 10 to 22 s each on 4 vCPUs (AMD EPYC).", "vibrations by B3LYP-D4 in C-PCM water, in PySCF, 3 runs (3 to 11 atoms): 7 to 187 s each on 4 vCPUs (AMD EPYC)."]}